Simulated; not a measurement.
{"formula": "Fe2Rh3Zn", "space_group": "P4/mmm", "property": "electric field gradients and quadrupole couplings", "method": {"name": "r²SCAN", "program": "dft", "known_error": "In our tests on 74 crystals, none a known magnet or with a U, 83 quadrupole couplings lay typically 10% from the measured ones, but small ones can be far off, and in four salts with nearly degenerate d orbitals Fe's Mössbauer splittings were mostly 1.6 to 3 times too large."}, "notes": ["The gradients are for atoms at rest. Vzz is the tensor's principal value of largest size. A coupling is the size of eQVzz/h, for the isotope's tabulated quadrupole moment Q (Stone, IAEA, INDC(NDS)-0833, 2021). A site's number counts its element's sites in the structure's order.", "The gradients are those of the magnetic state, whose order, uneven filling of the orbitals or slight distortion can give a site a gradient or an asymmetry that the structure's symmetry forbids. Where it makes a site's atoms differ, the largest is given. An NQR line leaves out the hyperfine field of that order, which would split it.", "The remaining notes are on the crystal's structure and ground state.", "r²SCAN can give a metal moments that are too large, or that the real one lacks, and can choose the wrong order."], "caution": "Some of these results are doubtful; see the notes after them.", "structure": {"cell": {"a": 3.001, "c": 8.918}, "sites": [["Fe", "2g", 0, 0, 0.1707], ["Rh", "1c", 0.5, 0.5, 0], ["Rh", "2h", 0.5, 0.5, 0.3288], ["Zn", "1b", 0, 0, 0.5]], "relaxed_in": "r²SCAN", "starting_structure": "a calculated one from the Alexandria database"}, "values": {"sites": {"Fe": {"Vzz_1e21_V_per_m2": 1.3, "asymmetry": 0.0}, "Rh1": {"Vzz_1e21_V_per_m2": -1.25, "asymmetry": 0.0}, "Rh2": {"Vzz_1e21_V_per_m2": -1.62, "asymmetry": 0.0}, "Zn": {"Vzz_1e21_V_per_m2": -0.75, "asymmetry": 0.0, "Vzz_axis": "along c", "isotope": "67Zn", "quadrupole_coupling_size_MHz": 2.21, "highest_NQR_line_MHz": 0.662}}}, "ground_state": {"method": "r²SCAN", "program": "dft", "energy_above_hull_meV_per_atom": 0, "magnetic_order": "ferromagnetic"}, "notes_on_the_results": {"notes": ["At Fe, Rh1 and Rh2, a coarser mesh of k-points may change the gradient by up to a quarter, or by 0.04 × 10²¹ V/m² where it is small.", "The remaining notes are on the crystal's structure and ground state.", "The ground state leaves out spin–orbit coupling, which is strong on Rh, and can change or remove the moments, and with them the order and any gap."]}, "run_times": {"this_property": ["r²SCAN single point with electric field gradients, 2 runs (6 atoms, spin-polarised): 27 s (2,250 k-points) and 53 s (4,800 k-points) on 16 vCPUs (AMD EPYC)."]}}